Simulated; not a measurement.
{"formula": "Zr4NiCu", "space_group": "I422", "property": "electric field gradients and quadrupole couplings", "method": {"name": "r²SCAN", "program": "our DFT code", "known_error": "In our tests on 74 crystals, 83 quadrupole couplings of various elements lay typically 10% from the measured ones, and within 25% four times in five, though small ones can be far off."}, "notes": ["The gradients are for atoms at rest. Vzz is the tensor's principal value of largest size. A coupling is the size of eQVzz/h, for the isotope's tabulated quadrupole moment Q (Stone, IAEA, INDC(NDS)-0833, 2021).", "The gradient at Ni is less sure than the known error says. In our repeats of gradients over 0.3 × 10²¹ V/m² that passed our other checks, our DFT code's and VASP's sizes differed by over a quarter at 17 of 48 sites of Ni and 12 of 44 of Ir, against 4% of all others."], "caution": "Some of these results are doubtful; see the notes after them.", "structure": {"cell": {"a": 6.568, "c": 5.185}, "sites": [["Zr", "8j", 0.3388, 0.8388, 0.25], ["Ni", "2a", 0, 0, 0], ["Cu", "2b", 0, 0, 0.5]], "relaxed_in": "r²SCAN", "starting_structure": "a calculated one from the Materials Project"}, "values": {"sites": {"Zr": {"Vzz_1e21_V_per_m2": -7.33, "asymmetry": 0.27, "isotope": "91Zr", "quadrupole_coupling_size_MHz": 31.2, "highest_NQR_line_MHz": 9.22}, "Ni": {"Vzz_1e21_V_per_m2": 0.3, "asymmetry": 0.0, "isotope": "61Ni", "quadrupole_coupling_size_MHz": 1.16, "highest_NQR_line_MHz": 0.578}, "Cu": {"Vzz_1e21_V_per_m2": -0.19, "asymmetry": 0.0, "Vzz_axis": "along c (towards a neighbouring Ni)", "isotope": "63Cu", "quadrupole_coupling_size_MHz": 1.0, "highest_NQR_line_MHz": 0.501}}}, "ground_state": {"method": "r²SCAN", "program": "our DFT code", "energy_above_hull_meV_per_atom": 15, "magnetic_order": "none"}, "notes_on_the_results": {"notes": ["At Cu, a coarser mesh of k-points changes the gradient by 13%.", "By Löwdin's projections, Cu's d orbitals hold 9.62 electrons, and dxy + dx²−y² − (dxz + dyz)/2 − dz² is 0.00, with z along the axis of Vzz. These counts move charge from anions to cations, so they compare only between sites with like neighbours, and to about 0.03 electron. A positive imbalance makes Vzz more positive, but uneven p orbitals, which aren't counted, often outweigh it.", "At Zr and Ni, a coarser mesh of k-points may change the gradient by up to a quarter, or by 0.04 × 10²¹ V/m² where it is small.", "The remaining notes are on the crystal's structure and ground state.", "Another structure of this formula, one from Alexandria in space group P4/mcc, lies 8 meV per atom below the crystal."]}, "run_times": {"this_property": ["Our DFT code, r²SCAN single point with electric field gradients (6 atoms, 16×16×16 k-mesh): 24 s on 16 vCPUs (AMD EPYC).", "Our DFT code, r²SCAN single point with electric field gradients (6 atoms, 12×12×12 k-mesh): 41 s on 4 vCPUs (AMD EPYC).", "Our DFT code, r²SCAN single point (6 atoms, 768 k-points): 26 s on 4 vCPUs (AMD EPYC).", "Together these used 11 vCPU-minutes."]}}